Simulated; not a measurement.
{"material": "MnSb on ZnO(0001)", "family": "contacts to zinc oxide and gallium oxide", "design": {"semiconductor": "ZnO", "face": "(0001)", "contact": "MnSb"}, "method": "Our DFT code. The contact is strained by up to 7% to fit the semiconductor's face, in up to eight orientations. For each, the learned potential PET-MAD searches where the two crystals end and how their outer atoms lie. Cells are ranked by its interface energy plus its energy for straining 1 nm of the contact. The lowest four, of those within 0.4 J/m² of the lowest, are relaxed in r²SCAN with PAW at 480 eV. Each alternates semiconductor and contact, with no vacuum and two interfaces, which are searched separately. Unless the face is polar, its barrier is the mean of the two. The electrostatic potential in the semiconductor's middle places the bulk's HSE06 band edges against r²SCAN's Fermi level, and the result is the mean over the cells. A cell's k-mesh is shifted to leave out the zone's centre and its other high-symmetry points, so that r²SCAN's narrow gap holds the Fermi level back less. VASP supplied the edges' small steps from the k-mesh to the true extrema, and the valence edge's rise by spin–orbit coupling.", "check_against_measurements": {"summary": "This method failed its comparison with measurements on such contacts. Against published electron barriers of 28 contacts on ZnO and β-Ga₂O₃, it was 0.57 eV off (root mean square), and 0.28 eV too low on average. The difference between two contacts was 0.75 eV off, which is worse than the 0.25 eV of predicting none, as it makes barriers vary with the metal far more than measured ones do. Compounds and interface energies are unchecked. That comparison came before the search was made to favour stoichiometric faces, and a rerun of most of its cases was still worse than predicting none. The calculated gaps of ZnO and β-Ga₂O₃ are only 2.50 and 4.19 eV, against a measured 3.35 (as quoted in Allen's thesis, University of Canterbury, 2008) and 4.88 (as quoted by Mock et al., Physical Review B 96, 245205, 2017), so hole barriers are probably too low. So these values are this method's, and aren't known to be a real contact's.", "properties": {}}, "no_result": "1 of its 1 cells gave no result, as their electrons didn't reach self-consistency, their distances or energies were impossible, or their runs were lost.", "run_times": ["structure search with the learned potential PET-MAD, 2 runs (172 to 200 atoms): 445 to 847 s each on 16 vCPUs (AMD EPYC, Intel Xeon)."]}